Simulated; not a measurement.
{"formula": "Ca3Al2P4", "space_group": "C2/c", "property": "relaxed structure and formation energy", "method": {"name": "r²SCAN", "program": "dft", "known_error": "On compounds other than oxides and halides in our tests, it missed measured formation enthalpies by 0.06 eV per atom and volumes by 1.6% on average. Its competing phases and elements may have used any of our builds. Put on one zero, their energies agreed within 0.13 meV per atom in nine of ten, but about one magnetic run in fifty ended in another state."}, "notes": ["A learned potential took the relaxation's first steps, and DFT finished it. No distortion of lower symmetry was looked for, except any that an order of spins or orbitals brings, so the crystal may be unstable against one.", "The hull is built from a list of measured and predicted phases of these elements, in the same method. Most of those were relaxed by a learned potential and then loosely by DFT, which in a few left the potential's cell as it was.", "A label such as Ca1 counts that element's sites, in the structure's order.", "The formation energy is relative to fcc Ca, fcc Al and black P (measured enthalpies usually start from red P or else from white P, which lies higher).", "Our list of phases has no other structure of this formula, so none was compared.", "The gap in r²SCAN is typically 20 to 30% too narrow, by our tests."], "structure": {"cell": {"a": 12.631, "b": 9.821, "c": 6.46, "beta": 90.39}, "sites": [["Ca", "4e", 0, 0.0986, 0.25], ["Ca", "8f", 0.1206, 0.3708, 0.972], ["Al", "8f", 0.2037, 0.124, 0.5892], ["P", "8f", 0.1136, 0.3281, 0.4765], ["P", "8f", 0.1558, 0.0859, 0.9359]], "relaxed_in": "r²SCAN", "before_relaxation": {"source": "a calculated one from the Materials Project", "space_group": "C2/c", "cell": {"a": 12.652, "b": 9.825, "c": 6.455, "beta": 90.39}, "sites": [["Ca", "4e", 0, 0.0989, 0.25], ["Ca", "8f", 0.1206, 0.3711, 0.9706], ["Al", "8f", 0.2037, 0.124, 0.5891], ["P", "8f", 0.114, 0.328, 0.4763], ["P", "8f", 0.1562, 0.0857, 0.9359]]}}, "values": {"formation_energy_eV_per_atom": -1.194, "energy_above_hull_meV_per_atom": 0, "cohesive_energy_eV_per_atom": 4.19, "band_gap_eV": 1.56, "gap_is_direct": true, "least_direct_gap_eV": 1.56, "density_g_per_cm3": 2.47, "volume_Å3_per_atom": 22.26, "magnetic_order": "none", "dimensions_of_bonding": 3, "is_polar": false, "nearest_neighbours_Å": {"Al–P": 2.35, "Ca–P": 2.84}, "neighbours": {"Ca1": "6 P (2 at 2.84, 2 at 2.93 and 2 at 3.04 Å) [CaP₆ octahedron, angles 78 to 104°]", "Ca2": "6 P at 2.84 to 3.29 Å [CaP₆ octahedron, uneven bonds, angles 78 to 104°]", "Al": "4 P at 2.35 to 2.41 Å [AlP₄ tetrahedron, angles 101 to 119°]", "P1": "2 Al at 2.40 and 2.41 Å (76° apart) and 5 Ca at 2.96 to 3.29 Å", "P2": "2 Al at 2.35 and 2.36 Å (118° apart) and 4 Ca (2 at 2.84, 1 at 2.91 and 1 at 2.93 Å)"}, "shortest_distances_of_other_pairs_Å": {"Al–Al": 2.97, "Ca–Al": 3.36, "Ca–Ca": 3.57}, "lowest_mixture_of_other_formulas": [{"formula": "Ca3AlP3", "space_group": "Pnma", "share_of_atoms": 0.778, "formation_energy_eV_per_atom": -1.277, "structure_is_by_analogy": true}, {"formula": "AlP", "space_group": "F-43m", "share_of_atoms": 0.222, "formation_energy_eV_per_atom": -0.746, "structure_is_from": "the Materials Project"}], "energy_above_that_mixture_meV_per_atom": -35}, "measured": ["Measured: density 2.474 g/cm³ (monoclinic, 200 K, calculated from X-ray cell)."], "notes_on_the_results": {"notes": ["Through its 6 P, Ca1 shares faces with 2 Ca, edges with 2 Ca and 4 Al, and corners with 10 Ca (Ca–P–Ca 122 to 145°) and 4 Al. Through its 6 P, Ca2 shares a face with 1 Ca, edges with 6 Ca and 3 Al, and corners with 7 Ca (Ca–P–Ca 122 to 165°) and 6 Al. Through its 4 P, Al shares edges with 5 Ca and 1 Al, and corners with 8 Ca and 2 Al (Al–P–Al 118°).", "The relaxed crystal is itself among the listed phases, one from the Materials Project, and the Materials Project or the COD lists a sample in its space group.", "No moments survive from a start with parallel spins.", "The band gap is direct, at Γ."]}, "run_times": {"relaxation_and_ground_state": ["r²SCAN single point (18 atoms, 24 k-points, spin-polarised): 13 s on 4 vCPUs (AMD EPYC).", "r²SCAN single point (18 atoms, 90 k-points): 7 s on 16 vCPUs (AMD EPYC).", "r²SCAN relaxation (18 atoms, 24 k-points, 4 steps): 7 s on 16 vCPUs (AMD EPYC).", "r²SCAN single point with band energies (18 atoms, 24 k-points, bands at 80 k-points): 12 s on 16 vCPUs (AMD EPYC).", "r²SCAN single point with band energies (18 atoms, 24 k-points, bands at 5 k-points): 10 s on 4 vCPUs (AMD EPYC).", "Together these used 8.5 vCPU-minutes."]}}